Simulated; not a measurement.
{"formula": "CaCuScTe3", "space_group": "P2_1/m", "property": "relaxed structure and formation energy", "method": {"name": "r²SCAN+rVV10", "program": "dft", "known_error": "On compounds with a large volume per atom in our tests, it missed measured formation enthalpies by 0.06 eV per atom and volumes by 1.7% on average. Its competing phases and elements may have used any of our builds. Put on one zero, their energies agreed within 0.13 meV per atom in nine of ten, but about one magnetic run in fifty ended in another state."}, "notes": ["A learned potential took the relaxation's first steps, and DFT finished it. No distortion of lower symmetry was looked for, except any that an order of spins or orbitals brings, so the crystal may be unstable against one.", "The values with spin–orbit coupling rest on a further run, with no atom moved. All the others leave it out.", "The hull is built from a list of measured and predicted phases of these elements, in the same method. Most of those were relaxed by a learned potential and then loosely by DFT, which in a few left the potential's cell as it was.", "In our tests the cohesive energies of 22 transition metals missed by 0.4 eV per atom on average, and a compound carries its elements' errors in proportion.", "A label such as Te1 counts that element's sites, in the structure's order.", "The formation energy is relative to fcc Ca, fcc Cu, hcp Sc (ferromagnetic in r²SCAN+rVV10, unlike the real metal; the moments lower that metal by about 40 meV per Sc atom) and trigonal Te.", "Our list of phases has no other structure of this formula, so none was compared.", "r²SCAN+rVV10 puts Cu's and Ag's filled d levels too high, so such a compound's gap is typically 0.6 to 1.1 eV too narrow, and can close.", "With spin–orbit coupling a gap in r²SCAN+rVV10 is usually too narrow, so it needn't be nearer the real one than the gap without."], "caution": "Some of these results are doubtful; see the notes after them.", "structure": {"cell": {"a": 8.273, "b": 4.133, "c": 9.711, "beta": 103.53}, "sites": [["Ca", "2e", 0.2006, 0.25, 0.2726], ["Cu", "2e", 0.0729, 0.25, 0.5797], ["Sc", "2e", 0.6774, 0.25, 0.1672], ["Te", "2e", 0.0851, 0.25, 0.8542], ["Te", "2e", 0.5767, 0.25, 0.851], ["Te", "2e", 0.7453, 0.25, 0.4716]], "relaxed_in": "r²SCAN+rVV10", "before_relaxation": {"source": "a calculated one from the Alexandria database", "space_group": "P2_1/m", "cell": {"a": 8.345, "b": 4.162, "c": 9.801, "beta": 103.54}, "sites": [["Ca", "2e", 0.1989, 0.25, 0.2723], ["Cu", "2e", 0.0738, 0.25, 0.582], ["Sc", "2e", 0.6773, 0.25, 0.1687], ["Te", "2e", 0.0863, 0.25, 0.8559], ["Te", "2e", 0.5769, 0.25, 0.8523], ["Te", "2e", 0.745, 0.25, 0.472]]}}, "values": {"formation_energy_eV_per_atom": -1.249, "energy_above_hull_meV_per_atom": 10, "cohesive_energy_eV_per_atom": 4.26, "band_gap_eV": 0.36, "gap_is_direct": false, "least_direct_gap_eV": 0.4, "density_g_per_cm3": 5.47, "volume_Å3_per_atom": 26.9, "magnetic_order": "none", "formation_energy_with_spin_orbit_eV_per_atom": -1.24, "band_gap_with_spin_orbit_eV": 0.25, "least_direct_gap_with_spin_orbit_eV": 0.3, "dimensions_of_bonding": 3, "is_polar": false, "nearest_neighbours_Å": {"Cu–Te": 2.64, "Sc–Te": 2.88, "Ca–Te": 3.16}, "neighbours": {"Ca": "7 Te (2 at 3.16, 4 at 3.18 and 1 at 3.95 Å) and 3 Cu (1 at 3.39 and 2 at 3.60 Å) [1 more Te at 4.47 Å]", "Cu": "4 Te (1 at 2.64 and 3 at 2.67 Å), 2 Cu at 2.69 Å and 1 Ca at 3.39 Å [CuTe₄ tetrahedron, angles 101 to 119°]", "Sc": "6 Te at 2.88 to 2.99 Å [ScTe₆ octahedron, angles 85 to 96°]", "Te1": "1 Cu at 2.64 Å, 2 Sc at 2.89 Å and 3 Ca (2 at 3.16 and 1 at 3.95 Å)", "Te2": "3 Sc (2 at 2.92 and 1 at 2.99 Å) and 2 Ca at 3.18 Å", "Te3": "3 Cu at 2.67 Å, 1 Sc at 2.88 Å and 2 Ca at 3.18 Å"}, "shortest_distances_of_other_pairs_Å": {"Cu–Sc": 3.49}, "lowest_mixture_of_other_formulas": [{"formula": "Sc2Te3", "space_group": "Fddd", "share_of_atoms": 0.417, "formation_energy_eV_per_atom": -1.442, "structure_is_from": "the Materials Project"}, {"formula": "CaTe", "space_group": "Fm-3m", "share_of_atoms": 0.333, "formation_energy_eV_per_atom": -1.927, "structure_is_from": "the Materials Project"}, {"formula": "Cu7Te4", "space_group": "P-3m1", "share_of_atoms": 0.229, "formation_energy_eV_per_atom": -0.071, "structure_is_from": "OQMD"}, {"formula": "Cu", "share_of_atoms": 0.021}], "energy_above_that_mixture_meV_per_atom": 10}, "notes_on_the_results": {"notes": ["With a gap as narrow as this crystal's, r²SCAN+rVV10 can put the wrong valley lowest, as it does in Ge.", "Through its 7 Te, Ca shares faces with 2 Ca, edges with 2 Ca, 3 Cu and 4 Sc, and corners with 3 Cu and 6 Sc. Through its 4 Te, Cu shares edges with 3 Ca, 2 Cu and 2 Sc, and corners with 3 Ca, 2 Cu (Cu–Te–Cu 101°) and 1 Sc. Through its 6 Te, Sc shares edges with 4 Ca, 2 Cu and 4 Sc, and corners with 6 Ca and 1 Cu.", "No moments survive from a start with parallel spins.", "The band gap is indirect, from Γ to the zone-boundary point k = (0, 0, 0.5). The least direct gap lies at Γ. Here k is in the reciprocal axes of the conventional cell.", "Spin–orbit coupling changes the gap by at most a third, and on average narrows the direct gaps by under a third of the least one, so the bands are taken not to be inverted by it."]}, "run_times": {"relaxation_and_ground_state": ["The learned potential PET-MAD, first guess at the structure, which DFT may not use (12 atoms): 31 s on 4 vCPUs (Intel Xeon).", "r²SCAN+rVV10 single point, 2 runs (12 atoms): 13 s (36 k-points) and 23 s (30 k-points, spin-polarised) on 4 vCPUs (AMD EPYC).", "r²SCAN+rVV10 single point, 2 runs (12 atoms): 9 s (120 k-points) and 13 s (144 k-points) on 16 vCPUs (AMD EPYC).", "r²SCAN+rVV10 relaxation (12 atoms, 60 k-points, 6 steps): 13 s on 16 vCPUs (AMD EPYC).", "r²SCAN+rVV10 single point with band energies, 2 runs (12 atoms, 80 k-points): 11 s (bands at 20 k-points) and 19 s (bands at 141 k-points) on 16 vCPUs (AMD EPYC).", "r²SCAN+rVV10+SOC single point with band energies, 2 runs (12 atoms, 36 k-points): 16 s (bands at 13 k-points) and 21 s (with a search for the band edges over many further k-points) on 16 vCPUs (AMD EPYC).", "Together these used 32 vCPU-minutes."]}}